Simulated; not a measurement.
{"formula": "Sr2IrN2", "space_group": "I4/mmm", "property": "Mössbauer parameters", "of": {"nucleus": "193Ir"}, "method": {"name": "r²SCAN", "program": "dft", "known_error": "These runs use the DFT code's usual PAW data, as the ground state did."}, "notes": ["The hyperfine field rests on the calculated magnetic order, leaves out its orbital and dipolar parts, which can be as large, and isn't given as a value. It has hardly been tested at this nucleus, and may be several times off.", "Spin–orbit coupling is left out, which can move the gradients at and beside Ir. In our tests it moved some heavy elements' by next to nothing, and Bi's in Bi₂Se₃ by over half.", "The gradients are those of the magnetic state, whose order, uneven filling of the orbitals or slight distortion can give a site a gradient or an asymmetry that the structure's symmetry forbids.", "The gradient at Ir depends on how its open d shell is filled, which spin–orbit coupling, left out here, can change. In our tests on four salts of Fe with nearly degenerate d orbitals, the splittings were mostly 1.6 to 3 times too large."], "caution": "The crystal's structure or ground state is in some doubt; see the notes after the results.", "values": {"sites": {"Ir": {"isomer_shift_mm_per_s": 2.94, "quadrupole_splitting_mm_per_s": -11.26, "Vzz_1e21_V_per_m2": -73.0, "asymmetry": 0, "Vzz_axis": "along c (towards a neighbouring N)", "contact_hyperfine_field_T": null}}}, "structure": {"cell": {"a": 3.904, "c": 12.531}, "sites": [["Sr", "4e", 0, 0, 0.3556], ["Ir", "2a", 0, 0, 0], ["N", "4e", 0, 0, 0.1474]], "relaxed_in": "r²SCAN", "starting_structure": "a calculated one, made by putting other elements into a structure from the Materials Project or the Crystallography Open Database and relaxing it with the learned potential PET-OMat"}, "ground_state": {"method": "r²SCAN", "program": "dft", "energy_above_hull_meV_per_atom": 0, "magnetic_order": "antiferromagnetic"}, "notes_on_the_results": {"notes": ["The parameters are for atoms at rest. Velocities are for the γ ray of 73 keV. The splitting has the sign of eQVzz, for the ground level's tabulated quadrupole moment Q of +751 mb (Stone, IAEA, INDC(NDS)-0833, 2021).", "At Ir the calculation gives a contact hyperfine field of size 22.2 T.", "By Löwdin's projections in the DFT code, Ir's d orbitals hold 7.55 electrons, and dxy + dx²−y² − (dxz + dyz)/2 − dz² is +1.17, with z along the axis of Vzz. These counts move charge from anions to cations, so they compare only between sites with like neighbours, and to about 0.03 electron. A positive imbalance makes Vzz more positive, but uneven p orbitals, which aren't counted, often outweigh it.", "The isomer shift is against Ir metal, from the density at the nucleus by a straight line that is fitted to the measured shifts of 7 sites. So few sites make the known error itself unsure, and five of them are complex ions, which we calculated in salts of our own choice.", "The remaining notes are on the crystal's structure and ground state.", "DFT often gives a metal weak moments that the real one lacks, so this one's may not be real."]}, "run_times": {"this_property": ["r²SCAN single point with electric field gradients (10 atoms, 2,048 k-points, spin-polarised): 86 s on 4 vCPUs (Intel Xeon).", "r²SCAN single point with electric field gradients on a coarser k-mesh as a check (10 atoms, 972 k-points, spin-polarised): 2.4 min on 4 vCPUs (Intel Xeon).", "r²SCAN single point (10 atoms, 486 k-points, spin-polarised): 16 s on 16 vCPUs (AMD EPYC).", "Together these used 19 vCPU-minutes."]}}